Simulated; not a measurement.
{"conductor": "NbAs (TaAs type)", "space_group": "I4_1md (109)", "shape": "a free-standing (001) film whose faces are the two unlike sides of one cut, with the upper ending in Nb", "atoms_in_the_bare_cut's_repeat": "Nb2As2", "cover_on_the_upper_face": "O", "nominal_thickness_nm_at_r²SCAN's_lattice": 0.59, "series": ["The (001) films of NbAs (TaAs type) whose faces are the two unlike sides of one cut, with the upper ending in Nb, with O on the upper face", "Covers on the 0.59 nm (001) film of NbAs (TaAs type) whose faces are the two unlike sides of one cut, with the upper ending in Nb"], "about": "The ballistic conductance counts the channels that are open along the current, with the atoms at rest. It's the most that this perfect periodic structure could pass, with ideal contacts, and isn't a resistivity: a real line conducts far less once it's longer than a mean free path, and roughness can scatter its surface's states most.", "method": "Plane-wave PAW DFT in VASP, in r²SCAN, PBEsol, RPBE and PBEsol+SOC, at 450 eV, with the datasets O, As and Nb_pv, about 13 Å of vacuum and no dipole correction. The structure is r²SCAN's, and in PBEsol and RPBE it's scaled evenly to that method's own bulk volume, without being relaxed again. PBEsol+SOC adds spin–orbit coupling to PBEsol's converged potential, without further self-consistency. The self-consistent run, which gives the work function, has a Gaussian smearing of 0.06 eV, and k-points that span 60 Å or more. In its fixed potential we took the bands and their slopes at 1057 k-points in r²SCAN, on a mesh that is 3 times as fine near the Fermi level. Our own script then continued each level linearly across its cell of that mesh, found the chemical potential at 300 K, and averaged the number of open channels over the electrons' energies. The bulk's values are calculated likewise, along the same direction, with our tests' finer mesh and shorter step, which may still leave them a few per cent too high. The nominal thickness is that of a layer that holds the conductor's atoms at the bulk's mean volume for an atom. The adsorption energy is over the bare film and half of a molecule of O2, at 0 K and with no zero-point energy, so a negative one binds. 1 fΩ m² is 10⁻¹⁵ Ω m², and one quantum is 77.5 µS.", "structure_found_by": "It's a flat cut through the crystal. It keeps r²SCAN's bulk lattice along its plane, in the shortest repeat. PBEsol relaxed all its atoms, both as cut and from a shaken start with no symmetry. The shaken one ended no lower, to within 4 meV, so r²SCAN then relaxed the other. Longer repeats and other packings weren't searched, so it needn't be the lowest form, and a real film might reconstruct or break up. One O atom in each repeat was then set on the upper face at 6 places in turn, and the whole film was shaken and relaxed in PBEsol. Those ended up to 0.57 eV apart, and r²SCAN relaxed the lowest, in any symmetry that it nearly had and that cost it no energy. Other coverages, other orders and starts beneath the face weren't tried. The cover has one atom in each repeat of the bare film, or 8.3 per nm². It's perfectly ordered, so it changes the bands but scatters nothing. Its atoms lie 3.5 Å apart, in rows that are 3.5 Å apart and run at 0° to [010] and 90° to [100]. r²SCAN's relaxation has 0.1 eV of smearing, and k-points that span 40 Å or more. With those it also tried a start with parallel moments and one with mixed signs. No moment of 0.1 μB stayed that lowers the cell by 3 meV, so the final runs start with no spin. The bare film, with which it's compared, is magnetic.", "tests": "Our sums gave free electrons' exact conductance within 1% in one, two and three dimensions, but they can miscount at a node or a small gap, usually upwards, unless the mesh there is very fine. Several metals' bulk conductances are within about 1% of those that a second code, our DFT code, gave by another method, and CoSi's and CuAl2's within 3%. A finer mesh moved most tested bulks' by at most about 1%. In seven films, of Cu, Ru, Mo, NiAl, MoP, CoSi and NbAs, a cutoff of 600 eV, 5 Å more vacuum, denser k-points or a finer mesh for the bands moved r²SCAN's conductance by at most 1.1%, its excess energy by 0.4% and its work function by 0.03 eV (0.7%). ", "lab_check": "The conductance hasn't been checked against measurements. The work functions missed our check, on 24 clean faces of ten elements, in films of 1.5 nm or more, against Derry, Kern and Worth's recommended values (as arXiv:1902.07811 quotes them). On average r²SCAN's were 0.28 eV (5.9%) off, PBEsol's 0.20 eV (4.2%) and RPBE's 0.41 eV (8.7%), mostly too low, where our mark was 5%. Their changes between faces were 38 to 43% off, against a mark of 35%, though about 89% had the right sign.", "doubts": ["Some of these results are doubtful; see the notes after them."], "results": {"r²SCAN": {"ballistic_conductance_along": {"[010]": {"in_quanta_of_2e2_over_h_per_nm_of_width": 3.59, "per_area_of_the_cross_section_per_fOhm_m2": 0.472, "the_bulk's_per_fOhm_m2": 0.0468, "over_the_bulk's": 10.1, "over_the_bare_film's": 1.31, "quanta_with_the_chemical_potential_shifted_by_eV": {"-0.2": 2.73, "-0.1": 3.25, "+0.1": 3.77, "+0.2": 3.81}, "conductivity_over_the_bulk's_if_all_states_had_one_lifetime": 9.97}, "[100]": {"in_quanta_of_2e2_over_h_per_nm_of_width": 2.75, "per_area_of_the_cross_section_per_fOhm_m2": 0.362, "the_bulk's_per_fOhm_m2": 0.0468, "over_the_bulk's": 7.73, "over_the_bare_film's": 1.19, "quanta_with_the_chemical_potential_shifted_by_eV": {"-0.2": 2.76, "-0.1": 2.74, "+0.1": 2.92, "+0.2": 3.08}, "conductivity_over_the_bulk's_if_all_states_had_one_lifetime": 6.68}}, "density_of_states_at_the_chemical_potential_per_eV_and_atom_of_the_conductor": 0.343, "the_bulk's_density_of_states": 0.0445, "mean_of_the_two_faces'_work_functions_eV": 5.29, "adsorption_energy_eV_per_atom": -4.17}, "PBEsol": {"lengths_scaled_by": 0.9915, "ballistic_conductance_along": {"[010]": {"in_quanta_of_2e2_over_h_per_nm_of_width": 3.96, "per_area_of_the_cross_section_per_fOhm_m2": 0.525, "the_bulk's_per_fOhm_m2": 0.0501, "over_the_bulk's": 10.5, "over_the_bare_film's": 0.837, "quanta_with_the_chemical_potential_shifted_by_eV": {"-0.2": 3.48, "-0.1": 3.76, "+0.1": 4.07, "+0.2": 4.12}, "conductivity_over_the_bulk's_if_all_states_had_one_lifetime": 10.6}, "[100]": {"in_quanta_of_2e2_over_h_per_nm_of_width": 3.0, "per_area_of_the_cross_section_per_fOhm_m2": 0.398, "the_bulk's_per_fOhm_m2": 0.0501, "over_the_bulk's": 7.95, "over_the_bare_film's": 0.753, "quanta_with_the_chemical_potential_shifted_by_eV": {"-0.2": 3.43, "-0.1": 2.96, "+0.1": 3.19, "+0.2": 3.36}, "conductivity_over_the_bulk's_if_all_states_had_one_lifetime": 6.44}}, "density_of_states_at_the_chemical_potential_per_eV_and_atom_of_the_conductor": 0.382, "the_bulk's_density_of_states": 0.0483, "mean_of_the_two_faces'_work_functions_eV": 5.19, "adsorption_energy_eV_per_atom": -4.25}, "RPBE": {"lengths_scaled_by": 1.0074, "ballistic_conductance_along": {"[010]": {"in_quanta_of_2e2_over_h_per_nm_of_width": 3.78, "per_area_of_the_cross_section_per_fOhm_m2": 0.494, "the_bulk's_per_fOhm_m2": 0.0495, "over_the_bulk's": 9.98, "over_the_bare_film's": 1.06, "quanta_with_the_chemical_potential_shifted_by_eV": {"-0.2": 3.09, "-0.1": 3.62, "+0.1": 3.9, "+0.2": 3.99}, "conductivity_over_the_bulk's_if_all_states_had_one_lifetime": 10.4}, "[100]": {"in_quanta_of_2e2_over_h_per_nm_of_width": 2.88, "per_area_of_the_cross_section_per_fOhm_m2": 0.376, "the_bulk's_per_fOhm_m2": 0.0495, "over_the_bulk's": 7.6, "over_the_bare_film's": 1.04, "quanta_with_the_chemical_potential_shifted_by_eV": {"-0.2": 3.05, "-0.1": 2.81, "+0.1": 3.07, "+0.2": 3.25}, "conductivity_over_the_bulk's_if_all_states_had_one_lifetime": 6.38}}, "density_of_states_at_the_chemical_potential_per_eV_and_atom_of_the_conductor": 0.39, "the_bulk's_density_of_states": 0.0529, "mean_of_the_two_faces'_work_functions_eV": 5.05, "adsorption_energy_eV_per_atom": -3.81}, "PBEsol+SOC": {"lengths_scaled_by": 0.9915, "ballistic_conductance_along": {"[010]": {"in_quanta_of_2e2_over_h_per_nm_of_width": 3.92, "per_area_of_the_cross_section_per_fOhm_m2": 0.52, "the_bulk's_per_fOhm_m2": 0.0419, "over_the_bulk's": 12.4, "quanta_with_the_chemical_potential_shifted_by_eV": {"-0.2": 3.55, "-0.1": 3.78, "+0.1": 3.99, "+0.2": 4.12}, "conductivity_over_the_bulk's_if_all_states_had_one_lifetime": 13.7}, "[100]": {"in_quanta_of_2e2_over_h_per_nm_of_width": 3.01, "per_area_of_the_cross_section_per_fOhm_m2": 0.399, "the_bulk's_per_fOhm_m2": 0.0419, "over_the_bulk's": 9.51, "quanta_with_the_chemical_potential_shifted_by_eV": {"-0.2": 3.4, "-0.1": 2.94, "+0.1": 3.18, "+0.2": 3.34}, "conductivity_over_the_bulk's_if_all_states_had_one_lifetime": 8.47}}, "density_of_states_at_the_chemical_potential_per_eV_and_atom_of_the_conductor": 0.389, "the_bulk's_density_of_states": 0.0473}}, "agreement_on_the_conductance_per_area": {"[010]": {"range_across_methods_as_percent_of_their_mean": 10, "it_is": "above the bulk's in every method"}, "[100]": {"range_across_methods_as_percent_of_their_mean": 10, "it_is": "above the bulk's in every method"}}, "inside_the_film": {"about": "In r²SCAN. The shares of the conductance along [010] weigh each state by its projections on the atoms' spheres, which favour d orbitals.", "layers": 4, "spacings_of_the_top_layers_in_the_bulk_and_here_A": [[0.968, 1.236], [1.978, 1.912], [0.968, 1.044]], "the_cover": {"atoms_per_nm2": 8.3, "height_over_the_conductor's_highest_atom_A": 1.01, "bonds_within_1.25_times_its_shortest_A": {"Nb": [2.01, 2.01]}, "percent_of_the_conductance": 2.8}, "percent_of_the_conductance_by_layer_from_the_top": [["Nb", 59.9], ["As", 2.8], ["Nb", 26.3], ["As", 8.3]]}, "structure_in_r²SCAN": {"repeat_A": [[3.4692, 0.0, 0.0], [0.0, 3.4692, 0.0]], "currents'_directions": {"[010]": [1.0, 0.0, 0.0], "[100]": [0.0, -1.0, 0.0]}, "atoms_A": [["As", 1.754, 0.005, 7.33], ["Nb", 0.019, 1.739, 8.374], ["As", 1.754, 1.739, 10.286], ["Nb", 0.019, 0.005, 11.521], ["O", 0.019, 1.739, 12.527]]}, "notes_on_the_results": {"doubts": ["Of the bare film. It has moments in r²SCAN, unlike the bulk in these runs. r²SCAN tends to overestimate a metal's moments, so they may be too large or spurious."]}, "run_times": ["r²SCAN relaxation of a bulk crystal, in VASP, 2 runs (4 atoms): 49 to 277 s each on 16 vCPUs (AMD EPYC).", "r²SCAN bands of a bulk crystal, in VASP (4 atoms): 8,225 s on 32 vCPUs (AMD EPYC).", "PBEsol relaxation of a bulk crystal, in VASP, 2 runs (4 atoms): 22 to 97 s each on 16 vCPUs (AMD EPYC, Intel Xeon).", "PBEsol bands of a bulk crystal, in VASP (4 atoms): 2,937 s on 32 vCPUs (AMD EPYC).", "RPBE relaxation of a bulk crystal, in VASP, 2 runs (4 atoms): 27 to 112 s each on 16 vCPUs (AMD EPYC, Intel Xeon).", "RPBE bands of a bulk crystal, in VASP (4 atoms): 5,113 s on 32 vCPUs (AMD EPYC).", "PBEsol bands with spin–orbit coupling of a bulk crystal, in VASP (4 atoms): 16,429 s on 32 vCPUs (AMD EPYC).", "PBEsol relaxation of a film, in VASP, 9 runs (4 to 5 atoms): 35 to 666 s each on 16 vCPUs (AMD EPYC, Intel Xeon).", "r²SCAN relaxation of a film, in VASP, 3 runs (4 to 5 atoms): 238 to 971 s each on 16 vCPUs (AMD EPYC, Intel Xeon).", "r²SCAN single point of a film, in VASP, 6 runs (4 to 5 atoms): 166 to 384 s each on 16 vCPUs (AMD EPYC).", "r²SCAN bands of a film, in VASP, 2 runs (4 to 5 atoms): 1,162 to 2,705 s each on 16 vCPUs (AMD EPYC).", "r²SCAN single point of a bulk crystal, in VASP (4 atoms): 92 s on 16 vCPUs (AMD EPYC).", "PBEsol bands of a film, in VASP, 2 runs (4 to 5 atoms): 439 to 441 s each on 16 vCPUs (AMD EPYC).", "PBEsol single point of a film, in VASP, 2 runs (4 atoms): 115 to 137 s each on 16 vCPUs (AMD EPYC).", "PBEsol single point of a bulk crystal, in VASP (4 atoms): 50 s on 16 vCPUs (AMD EPYC).", "RPBE bands of a film, in VASP, 2 runs (4 to 5 atoms): 505 to 1,226 s each on 16 vCPUs (AMD EPYC, Intel Xeon).", "RPBE single point of a film, in VASP, 2 runs (4 atoms): 123 to 158 s each on 16 vCPUs (AMD EPYC).", "RPBE single point of a bulk crystal, in VASP (4 atoms): 41 s on 16 vCPUs (AMD EPYC).", "PBEsol relaxation of a film, in VASP, which ended unfinished (5 atoms): 926 s on 16 vCPUs (Intel Xeon).", "r²SCAN relaxation of a molecule, in VASP, 2 runs (2 atoms): 24 to 63 s each on 16 vCPUs (AMD EPYC).", "r²SCAN single point of a molecule, in VASP (2 atoms): 34 s on 16 vCPUs (AMD EPYC).", "PBEsol relaxation of a molecule, in VASP, 2 runs (2 atoms): 14 to 30 s each on 16 vCPUs (AMD EPYC).", "PBEsol single point of a molecule, in VASP (2 atoms): 14 s on 16 vCPUs (AMD EPYC).", "RPBE relaxation of a molecule, in VASP, 2 runs (2 atoms): 17 to 28 s each on 16 vCPUs (AMD EPYC).", "RPBE single point of a molecule, in VASP (2 atoms): 13 s on 16 vCPUs (AMD EPYC).", "PBEsol bands with spin–orbit coupling of a film, in VASP (5 atoms): 2,125 s on 16 vCPUs (AMD EPYC)."]}